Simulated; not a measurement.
{"formula": "Mn8O13F3", "space_group": "Pm", "property": "band gap", "method": {"name": "HSE06, without phonons or spin–orbit coupling", "program": "dft", "known_error": "In our tests on 44 magnetic insulators of 3d metals, HSE06 missed the measured gap, mostly an edge of absorption, by 0.7 eV on average, and was usually too wide."}, "notes": ["Whether the gap is direct is judged in the zone of the magnetic cell, which is twice as large as the crystal's primitive cell and folds its bands.", "HSE06 can hold up moments and open a false gap in a compound that is really a metal, as many with one d electron or a mixed valence are.", "The remaining notes are on the crystal's structure and ground state.", "r²SCAN+U can choose the wrong magnetic order, or give one to a crystal that really has none."], "values": {"band_gap_eV": 0.85, "gap_type": "direct", "least_direct_gap_eV": 0.85, "sizes_of_the_largest_moments_within_atomic_spheres_μB": {"Mn": 3.31, "O": 0.2}}, "structure": {"cell": {"a": 4.548, "b": 5.838, "c": 9.088, "beta": 94.36}, "sites": [["Mn", "1a", 0, 0, 0], ["Mn", "1a", 0.0295, 0, 0.4867], ["Mn", "1b", 0.0285, 0.5, 0.9859], ["Mn", "1b", 0.0377, 0.5, 0.4824], ["Mn", "2c", 0.4981, 0.2413, 0.2482], ["Mn", "2c", 0.5665, 0.2512, 0.7209], ["O", "1a", 0.329, 0, 0.3418], ["O", "1a", 0.6787, 0, 0.1548], ["O", "1a", 0.742, 0, 0.631], ["O", "1b", 0.3249, 0.5, 0.3424], ["O", "1b", 0.7415, 0.5, 0.6324], ["O", "2c", 0.2048, 0.2506, 0.0948], ["O", "2c", 0.2291, 0.2512, 0.5843], ["O", "2c", 0.8333, 0.2505, 0.3893], ["O", "2c", 0.8396, 0.2491, 0.8835], ["F", "1a", 0.3685, 0, 0.8198], ["F", "1b", 0.3604, 0.5, 0.8261], ["F", "1b", 0.6824, 0.5, 0.1497]], "relaxed_in": "r²SCAN+U (U = 1.7 eV on Mn)", "starting_structure": "a calculated one from the Materials Project"}, "ground_state": {"method": "r²SCAN+U", "program": "dft", "energy_above_hull_meV_per_atom": 32, "band_gap_eV": 0.28, "magnetic_order": "antiferromagnetic"}, "run_times": {"this_property": ["HSE06 single point with band energies, 3 runs (48 atoms, 18 k-points, spin-polarised): from 86 s to 1.7 min (both of those: bands at 7 k-points) on 32 vCPUs (AMD EPYC), summing to 4.8 min.", "PBEsol+U single point, 6 runs (48 atoms, 8 k-points, spin-polarised): 15 to 30 s each on 4 vCPUs (AMD EPYC), summing to 2.4 min.", "PBEsol+U search for the lowest filling of the orbitals (48 atoms, 8 k-points, spin-polarised, light settings): 59 s on 4 vCPUs (AMD EPYC).", "Together these used 2.8 vCPU-hours."]}}